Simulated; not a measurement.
{"formula": "Ag3Zn2Ga3", "space_group": "P-1", "property": "electric field gradients and quadrupole couplings", "method": {"name": "r²SCAN", "program": "dft", "known_error": "In our tests on 74 crystals, 83 quadrupole couplings of various elements lay typically 10% from the measured ones, and within 25% four times in five, though small ones can be far off."}, "notes": ["The gradients are for atoms at rest. Vzz is the tensor's principal value of largest size. A coupling is the size of eQVzz/h, for the isotope's tabulated quadrupole moment Q (Stone, IAEA, INDC(NDS)-0833, 2021). A site's number counts its element's sites in the structure's order."], "caution": "Some of these results are doubtful; see the notes after them.", "values": {"sites": {"Ag1": {"Vzz_1e21_V_per_m2": 6.03, "asymmetry": 0.1}, "Ag2": {"Vzz_1e21_V_per_m2": 5.36, "asymmetry": 0.18}, "Zn": {"Vzz_1e21_V_per_m2": 3.74, "asymmetry": 0.21, "isotope": "67Zn", "quadrupole_coupling_size_MHz": 11.0, "highest_NQR_line_MHz": 3.28}, "Ga1": {"Vzz_1e21_V_per_m2": 8.79, "asymmetry": 0.77, "Vzz_axis": "at 83° to its shortest bond (to Ag)", "isotope": "69Ga", "quadrupole_coupling_size_MHz": 36.4, "highest_NQR_line_MHz": 19.9}, "Ga2": {"Vzz_1e21_V_per_m2": 7.7, "asymmetry": 0.59, "Vzz_axis": "at 88° to its shortest bond (to Zn)", "isotope": "69Ga", "quadrupole_coupling_size_MHz": 31.8, "highest_NQR_line_MHz": 16.8}}}, "structure": {"cell": {"a": 4.007, "b": 4.148, "c": 8.472, "alpha": 95.22, "beta": 106, "gamma": 96.37}, "sites": [["Ag", "1a", 0, 0, 0], ["Ag", "2i", 0.3721, 0.8435, 0.7341], ["Zn", "2i", 0.2471, 0.2599, 0.5039], ["Ga", "1e", 0.5, 0.5, 0], ["Ga", "2i", 0.129, 0.651, 0.2622]], "relaxed_in": "r²SCAN", "starting_structure": "a calculated one from the Alexandria database"}, "ground_state": {"method": "r²SCAN", "program": "dft", "energy_above_hull_meV_per_atom": 85, "magnetic_order": "none"}, "notes_on_the_results": {"notes": ["By Löwdin's projections, Ga1's p orbital along the axis of Vzz holds 0.63 electrons, and the two across it 0.83 each on average; Ga2's p orbital along the axis of Vzz holds 0.81 electrons, and the two across it 0.97 each on average. These counts move charge from anions to cations, so they compare only between sites with like neighbours, and to about 0.03 electron. In our tests such counts followed large changes of a gradient, but not always those of about 10%.", "At Ag1, Ag2 and Zn, a coarser mesh of k-points may change the gradient by up to a quarter, or by 0.04 × 10²¹ V/m² where it is small."]}, "run_times": {"this_property": ["r²SCAN single point with electric field gradients, 2 runs (8 atoms): 58 s (1,536 k-points) and 76 s (3,200 k-points) on 16 vCPUs.", "r²SCAN single point (8 atoms, 660 k-points): 56 s on 16 vCPUs (Intel Xeon).", "Together these used 51 vCPU-minutes."]}}